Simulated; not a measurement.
{"formula": "Co2Fe3Cr(PO4)6", "space_group": "R3", "property": "refractive index and optical absorption", "method": {"name": "r²SCAN+U by independent particles, moved to HSE06's gap, without excitons, local fields, phonons or spin–orbit coupling", "program": "dft", "known_error": "We have no test on magnets, and in our tests on 54 other crystals with direct gaps over 1.2 eV, it missed the refractive index measured below the gap by 3% on average."}, "notes": ["HSE06 can hold up moments and open a false gap in a compound that is really a metal, as many with one d electron or a mixed valence are.", "The onsets share the error of HSE06's gap. In our tests on 44 magnetic insulators of 3d metals, HSE06 missed the measured gap, mostly an edge of absorption, by 0.7 eV on average, and was usually too wide.", "Coordinates of k are in the reciprocal axes of the conventional cell.", "The remaining notes are on the crystal's structure and ground state.", "In our tests on oxides, the gap in r²SCAN with a U missed measured ones by 0.5 eV on average, and was about as often too wide as too narrow.", "r²SCAN+U can choose the wrong magnetic order, or give one to a crystal that really has none."], "caution": "Some of these results are doubtful; see the notes after them.", "structure": {"cell": {"a": 8.524, "c": 20.438}, "sites": [["Co", "3a", 0, 0, -0.0011], ["Co", "3a", 0, 0, 0.4995], ["Fe", "3a", 0, 0, 0.1422], ["Fe", "3a", 0, 0, 0.3543], ["Fe", "3a", 0, 0, 0.6417], ["Cr", "3a", 0, 0, 0.8551], ["P", "9b", 0.0393, 0.6698, 0.914], ["P", "9b", 0.0411, 0.3726, 0.4147], ["O", "9b", -0.0081, 0.7964, 0.3097], ["O", "9b", 0.0083, 0.1903, 0.81], ["O", "9b", 0.0106, 0.8377, 0.9194], ["O", "9b", 0.0246, 0.1867, 0.4265], ["O", "9b", 0.1444, 0.6827, 0.8529], ["O", "9b", 0.1459, 0.4643, 0.3539], ["O", "9b", 0.1649, 0.6816, 0.2396], ["O", "9b", 0.1662, 0.4811, 0.7405]], "relaxed_in": "r²SCAN+U (U = 2.3 eV on Co, 2.5 eV on Fe and 1 eV on Cr)", "starting_structure": "a calculated one from the Materials Project"}, "values": {"refractive_index_at_long_wavelengths": 2.53, "electronic_permittivity": 6.38, "refractive_index_at_589_nm": 1.35, "refractive_index_at_589_nm_by_polarisation": {"across c": 1.26, "along c": 1.51}, "birefringence_at_long_wavelengths": 0.445, "birefringence_at_589_nm": 0.301, "abbe_number": null, "onset_of_direct_absorption_at_1_per_μm_eV": 0.89, "onset_above_band_gap_eV": 0.03, "onset_of_direct_absorption_at_10_per_μm_eV": 0.91, "direct_absorption_at_589_nm_per_μm": 4.2, "efficiency_of_an_ideal_solar_cell_0.5_μm_thick_by_direct_absorption_percent": 27.3}, "ground_state": {"method": "r²SCAN+U", "program": "dft", "energy_above_hull_meV_per_atom": 41, "magnetic_order": "ferrimagnetic"}, "notes_on_the_results": {"notes": ["Every transition is moved up by 0.64 eV, which makes the least direct gap 0.89 eV, as in HSE06. The band gap in HSE06 is 0.86 eV, and without phonons nothing is absorbed between the two.", "The transition across r²SCAN+U's least direct gap, at the zone-boundary point k = (0.5, 0, 0.5), is weak: its Kane energy 2|p|²/m is 0.05 eV, as a mean over polarisations (0.07 across c and 0.01 along c). No transition at that point up to 3.0 eV higher has a mean Kane energy of 1 eV. But absorption is strong just above that gap, so the transition across the least direct gap doesn't describe the edge.", "Up to 8 eV, the mean ε₂, smoothed by 0.1 eV, has peaks of 7.7 at 1.0 eV, 2.5 at 4.2 eV and 2.3 at 4.9 eV.", "Light of 589 nm lies above the direct gap, so the index there is the real part of a complex one, which we haven't tested and which can change fast with the wavelength. The mean index rises by 0.5746 from 656 to 486 nm, for an Abbe number of 0.6, which doesn't count, since the crystal absorbs at or near those wavelengths.", "Sunlight (AM1.5G) offers 52.1 mA/cm² above the band gap of 0.86 eV, of which a film 500 nm thick on a mirror, with no reflection at its front, absorbs 51.3. With only the radiative loss of a perfect absorber with that gap, a film's efficiency would be 27.3%. That is as uncertain as the absorption near the edge.", "The shift exceeds the gap that it corrects, so the strength of the absorption near the edge is uncertain. Where that absorption is strong, the index is uncertain too, even at long wavelengths. In a magnet one shift for all transitions is crude, and those within an ion's own shell, which colour many such crystals, are missing.", "The order of its spins splits polarisations that the given structure makes alike, so the spread of the onsets is unsure, and the birefringence may owe something to that order."]}, "run_times": {"this_property": ["HSE06 single point with band energies, 4 runs (36 atoms, 3×3×3 k-mesh, spin-polarised): from 4.9 min (bands at 9 k-points) to 6.1 min (bands at 15 k-points) on 32 vCPUs (AMD EPYC), summing to 22 min.", "PBEsol+U single point, 4 runs (36 atoms, 8 k-points, spin-polarised): 26 to 52 s each on 4 vCPUs (AMD EPYC), summing to 2.6 min.", "PBEsol+U search for the lowest filling of the orbitals (36 atoms, 8 k-points, spin-polarised, light settings): 12 min on 4 vCPUs (AMD EPYC).", "r²SCAN+U single point with independent-particle optics (36 atoms, 144 k-points, 36-point k-mesh for the optics, 265 bands, k·p interpolation between the k-points, spin-polarised): 6.5 min on 16 vCPUs (AMD EPYC).", "r²SCAN+U single point with independent-particle optics (36 atoms, 144 k-points, 1 k-point for the optics, 71 empty bands, spin-polarised): 13 min on 16 vCPUs (AMD EPYC).", "Together these used 18 vCPU-hours."]}}